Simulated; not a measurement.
{"formula": "V3Cr7", "space_group": "C2/m", "property": "plasma frequency and Fermi velocity", "method": {"name": "r²SCAN", "program": "The DFT code and BoltzTraP2 26.3.1", "known_error": "In our tests on 28 metals, its plasma frequencies missed the measured ones by 13% in the median and were mostly too high, most of all in the magnets Fe and FeSn, at 1.7 and 2.6 times the measured."}, "notes": ["BoltzTraP2 interpolated the bands from 4016 irreducible k-points. The sums over the Fermi surface are at 300 K, without spin–orbit coupling. The plasma frequency is Drude's, unscreened. All electrons are taken to have one mean free path λ, which isn't calculated. Correlations that make electrons heavier are left out.", "These are the figures of the magnetic order that is given, and can change much with that order.", "The remaining notes are on the crystal's structure and ground state.", "r²SCAN puts the magnetic metals Cr, Fe and Co too low in energy beside many of their compounds, so one that has been made can seem unstable, most of all where that element is among its competing phases.", "r²SCAN can give a metal moments that are too large, or that the real one lacks, and can choose the wrong order."], "values": {"plasma_frequency_eV": 4.23, "rms_fermi_velocity_1e5_m_per_s": 3.64, "resistivity_times_mean_free_path_1e-16_ohm_m2": 12.2, "lowest_plasma_frequency_eV": 3.95, "highest_plasma_frequency_eV": 4.44, "resistivity_times_mean_free_path_along_best_axis_1e-16_ohm_m2": 11.1, "resistivity_times_mean_free_path_along_worst_axis_1e-16_ohm_m2": 13.9, "spin_polarisation_of_current_percent": 8}, "structure": {"cell": {"a": 12.507, "b": 4.186, "c": 5.095, "beta": 105.45}, "sites": [["V", "2a", 0, 0, 0], ["V", "4i", 0.199, 0, 0.8066], ["Cr", "2c", 0, 0, 0.5], ["Cr", "4i", 0.1998, 0, 0.3015], ["Cr", "4i", 0.3993, 0, 0.5989], ["Cr", "4i", 0.4006, 0, 0.1009]], "relaxed_in": "r²SCAN", "starting_structure": "a calculated one from the Alexandria database"}, "ground_state": {"method": "r²SCAN", "program": "dft", "energy_above_hull_meV_per_atom": 30, "magnetic_order": "ferrimagnetic"}, "notes_on_the_results": {"notes": ["The plasma frequency is 4.44 eV at 7° from the normal to the ab plane, 4.28 along b and 3.95 at 7° from a, with a root mean square of 4.23.", "The resistivity times λ is 11.1 × 10⁻¹⁶ Ω m² at 13° from the normal to the ab plane, 11.9 along b and 13.9 at 13° from a, with a harmonic mean of 12.2.", "The mean plasma frequency is 3.11 eV for the majority spin and 2.86 eV for the minority spin, which add in squares. In these sums the two spins have 0.12 and 0.55 states per eV and atom, with root-mean-square velocities of 6.29 and 2.72 × 10⁵ m/s. With one relaxation time, the current's spin polarisation is 8%, in favour of the majority spin."]}, "run_times": {"this_property": ["r²SCAN single point with band energies, 14 runs (10 atoms, 720 k-points, spin-polarised): from 28 s (bands at 165 k-points) to 42 s (bands at 574 k-points) on 16 vCPUs (AMD EPYC), summing to 8.5 min.", "BoltzTraP2, band interpolation and Boltzmann transport, 3 runs (10 atoms): from 8 s (16 bands, 165 irreducible k-points) to 16 s (17 bands, 1,234 irreducible k-points) on 4 vCPUs (AMD EPYC), summing to 35 s.", "BoltzTraP2, band interpolation and Boltzmann transport (10 atoms, 18 bands, 4,016 irreducible k-points): 48 s on 32 vCPUs (Intel Xeon).", "Together these used 2.7 vCPU-hours."]}}